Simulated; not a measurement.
{"formula": "AgMnIn4S8", "space_group": "R3m", "property": "lattice thermal conductivity", "of": {"temperature_K": 600}, "method": {"name": "the phonons' Boltzmann equation with three-phonon, four-phonon and isotope scattering but none by electrons or spins, and wave-like tunnelling between branches, on forces from r²SCAN", "program": "The DFT code, phono3py 4.13 and FourPhonon 1.3, with our own scripts for the force constants", "known_error": "In our test on six metals, against the lattice's part in published calculations that have the electrons' scattering, three came within 15% and three were about 2 to 4 times too high, and four carbides and nitrides that we checked for their high values were 4 to 9 times too high."}, "notes": ["The crystal is taken as perfectly ordered, and any mixing of its elements on one kind of site, as in a solid solution, would usually lower the conductivity, and greatly if their masses differ widely.", "The conductivity is a mean over directions, for the perfect lattice as it is at 0 K, whether or not that survives to this temperature.", "The force constants were fitted to the forces in 100 randomly displaced supercells, without the long-range forces of Born charges, which need a gap.", "The forces are those of the ferromagnetic state that was calculated, at 0 K. Heat that the spins carry is left out, and so is their scattering of phonons. That scattering would lower the lattice's part, above all where the spins are disordered.", "In r²SCAN the crystal has no gap, or one of under 0.1 eV. Heat that electrons carry, which is most of a good metal's, is left out, and so is their scattering of phonons. In our test, InAs, InSb and black phosphorus, whose calculated gaps are under 0.1 eV, came within 13% of their measured conductivities. Cu, TiC and θ-TaN came within 15% of the lattice's part in published calculations that have that scattering, but W was 4 times as high. Al was about 2 to 3.5 times as high as published even without it. TiN, HfN, TaC and NbC, which were checked for their high values, were 4 to 9 times as high as published lattice parts.", "The strongest bonds set the cubic forces' share, which says little of a loosely held atom.", "The carriers' medians are weighted by the heat that each mode carries, and that of the free path needn't be the product of the other two. These medians follow whichever modes still carry the heat, so more scattering can raise them.", "Branches are counted from the lowest at each wavevector.", "The phonons' mesh has 729 wavevectors, and a listed mode's share of the heat is that of all its equivalent wavevectors together. The modes nearest Γ also stand for the longer waves that the mesh misses, so their shares, and those of the lowest frequencies, depend on the mesh. The four-phonon rates are sampled at random, so the lifetime and share of a mode that is scattered mostly that way can be far off.", "Tunnelling between branches is in the conductivity, and is left out of the shares of the heat and of the medians.", "An element's sites are numbered in the order in which the structure lists them.", "The heat capacity and the diffusivity too are the vibrations' alone.", "The supercells' electrons are smeared by 0.2 eV, which weakens any anomaly that comes from the Fermi surface.", "Wavevectors q are in the reciprocal axes of the conventional cell.", "The remaining notes are on the crystal's structure and ground state.", "Without a U, r²SCAN can turn an insulating sulfide or selenide with moments into a metal, as r²SCAN did GaV₄S₈ in our tests, though most such metals had no gap in HSE06 either.", "r²SCAN can give a metal moments that are too large, or that the real one lacks, and can choose the wrong order."], "caution": "Some of these results are doubtful; see the notes after them.", "structure": {"cell": {"a": 7.628, "c": 18.514}, "sites": [["Ag", "3a", 0, 0, 0], ["Mn", "3a", 0, 0, 0.3742], ["In", "3a", 0, 0, 0.7569], ["In", "9b", 0.16, 0.84, 0.2146], ["S", "3a", 0, 0, 0.1364], ["S", "3a", 0, 0, 0.6211], ["S", "9b", 0.1517, 0.8483, 0.4628], ["S", "9b", 0.1815, 0.8185, 0.9656]], "relaxed_in": "r²SCAN", "starting_structure": "a calculated one from the Alexandria database"}, "values": {"conductivity_W_per_m_K": 1.2, "conductivity_by_axis_W_per_m_K": {"a": 1.2, "b": 1.2, "c": 1.1}, "isotopically_pure_conductivity_W_per_m_K": 1.2, "conductivity_in_100_nm_grains_W_per_m_K": 0.9, "conductivity_by_axis_within_one_100_nm_grain_W_per_m_K": {"a": 0.91, "b": 0.91, "c": 0.87}, "frequency_below_which_heat_is_carried_in_100_nm_grains_cm-1": {"50%": 35, "90%": 117}, "percent_of_heat_by_the_lowest_three_branches_in_100_nm_grains": 70, "lattice_thermal_diffusivity_mm2_per_s": 0.64, "isochoric_heat_capacity_MJ_per_m3_K": 1.83, "heat_carriers": {"median_free_path_nm": 27, "median_speed_km_per_s": 2.3, "median_lifetime_ps": 9.5, "percent_of_heat_capacity_that_carries_half_the_heat": 0.26}, "frequency_below_which_heat_is_carried_cm-1": {"50%": 28, "90%": 102}, "percent_of_heat_by_frequency_cm-1": {"0 to 20": 14, "20 to 40": 57, "40 to 60": 10, "60 to 80": 3, "80 to 100": 4, "100 to 120": 4, "120 to 140": 1, "140 to 160": 1, "over 160": 4}, "percent_of_heat_by_branch": {"1": 20, "2": 35, "3": 23, "4": 4, "5": 0, "6": 1, "7 to 42": 16}, "modes_that_carry_the_most_heat": [{"branch": 3, "at": "q = (1/9, 0, 0)", "equivalent_wavevectors": 6, "frequency_cm-1": 28, "speed_km_per_s": 4.9, "lifetime_ps": 23, "percent_of_heat": 11.8}, {"branch": 2, "at": "q = (1/9, 0, 0)", "equivalent_wavevectors": 6, "frequency_cm-1": 13, "speed_km_per_s": 2.5, "lifetime_ps": 65, "percent_of_heat": 8.4}, {"branch": 2, "at": "q = (1/9, 0, 1/3)", "equivalent_wavevectors": 6, "frequency_cm-1": 21, "speed_km_per_s": 2.6, "lifetime_ps": 36, "percent_of_heat": 5.0}, {"branch": 2, "at": "q = (0, 1/9, 1/3)", "equivalent_wavevectors": 6, "frequency_cm-1": 21, "speed_km_per_s": 2.8, "lifetime_ps": 28, "percent_of_heat": 4.2}, {"branch": 3, "at": "q = (0, 0, 1/3)", "equivalent_wavevectors": 2, "frequency_cm-1": 29, "speed_km_per_s": 4.7, "lifetime_ps": 21, "percent_of_heat": 4.0}, {"branch": 1, "at": "q = (0, 1/9, 1/3)", "equivalent_wavevectors": 6, "frequency_cm-1": 21, "speed_km_per_s": 2.3, "lifetime_ps": 29, "percent_of_heat": 3.1}, {"branch": 1, "at": "q = (1/9, 0, 0)", "equivalent_wavevectors": 6, "frequency_cm-1": 10, "speed_km_per_s": 2.1, "lifetime_ps": 34, "percent_of_heat": 3.1}, {"branch": 3, "at": "q = (1/9, 0, 1/3)", "equivalent_wavevectors": 6, "frequency_cm-1": 38, "speed_km_per_s": 4.2, "lifetime_ps": 8.1, "percent_of_heat": 2.9}], "heat_capacity_weighted_anharmonic_linewidth_percent_of_frequency": 7.6, "cubic_forces_at_classical_thermal_displacements_percent_of_harmonic": 30, "four_phonon_percent_of_heat_carrying_phonons_scattering": 20, "tunnelling_percent_of_conductivity": 25}, "ground_state": {"method": "r²SCAN", "program": "dft", "energy_above_hull_meV_per_atom": 23, "magnetic_order": "ferromagnetic"}, "notes_on_the_results": {"notes": ["The conductivity would be 20% higher without four-phonon scattering, and unchanged in the relaxation-time approximation.", "Our own correction for the longest sound waves, which phono3py's mesh samples poorly, gives 14% of the conductivity.", "The grains' walls are taken to scatter every phonon. The conductivity in grains includes 0.29 W/(m K) of tunnelling, which was calculated again with the walls' scattering added to the modes' widths. The values by axis within one grain include tunnelling.", "Tunnelling isn't calculated again for the mean values without four-phonon scattering and with one isotope of each element, but is held at 0.29 W/(m K).", "By the fitted force constants, the lowest optical mode at Γ is 50 cm⁻¹, moving the atoms mostly perpendicular to c, with 87% of its kinetic energy on In (87% on In2) and 13% on S (11% on S4); and the lowest mode of the waves that double the cell, at q = (0, 0, 3/2), is 30 cm⁻¹, moving the atoms mostly perpendicular to c, with 57% of its kinetic energy on In (51% on In2), 21% on S and 21% on Ag. Under 40 cm⁻¹ the fit can be off by tens of cm⁻¹, and can hide a weak instability. A mode can be low because its atoms are heavy, so these shares needn't show which atom is held most loosely.", "At 600 K its phonons are strongly damped. Heat then also shifts their frequencies, which is left out, and can change the value by a third or more.", "A separate calculation of its harmonic spectrum, by frozen waves, found no imaginary mode at its own wavevectors.", "The remaining notes are on the crystal's structure and ground state.", "The Mn ions lie on a symmetry axis and, by a rough count from the net moment, may have their d level partly filled. Uniform strains that split it led to no clearly lower state, but no run started from a Jahn–Teller distortion that alternates from ion to ion. So r²SCAN could have missed a gap that needs such a distortion, or an order of the orbitals or charges."]}, "run_times": {"this_property": ["Drawing of randomly displaced supercells: 1 s on 4 vCPUs (AMD EPYC).", "r²SCAN single point, 104 runs (spin-polarised): from 32 s (56 atoms, 16 k-points) to 2.6 min (70 atoms, 40 k-points) on 16 vCPUs (AMD EPYC), summing to 1.8 h.", "phono3py and FourPhonon, phonon Boltzmann transport with three-phonon scattering and randomly sampled four-phonon processes, after a fit of force constants to given forces (14 atoms, 729 three-phonon q-points): 5.5 min on 16 vCPUs (AMD EPYC).", "Together these used 30 vCPU-hours."]}}